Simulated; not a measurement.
{"formula": "Al2MoO6", "space_group": "P4_2/mnm", "property": "point defect", "of": {"defect": "Nb on Mo's site"}, "method": {"name": "HSE06 supercell at one k-point, with the atoms held where r²SCAN left them after a search in PBEsol, and corrected for its size", "program": "VASP 6.6.1, with our DFT code for the band gap and the permittivities, and pydefect 0.10.1 for the correction", "known_error": "Only two deep acceptors' levels were checked, which were 0.06 and 0.13 eV deeper than measured; it binds localised holes less deeply than our study in r²SCAN, by up to 2 eV in the widest gaps."}, "notes": ["Charges from +1 to −1 were calculated, in a supercell of 90 atoms whose images lie 9.7 Å apart. There, at one mean-value k-point, away from Γ, VASP relaxed nine defect structures with PBEsol, and then, with r²SCAN, the best at each charge that the defect held. A relaxation stops, often at its first step in the second functional, once it is predicted to gain under 4 meV more in the first or 8 meV in the second, and that gain is counted. One that runs out of steps may have up to 50 meV left. The size correction (after Kumagai and Oba) uses a static permittivity of 25.", "Where Nb has a partly filled d or f shell, its levels are less sure, since its structures and spins come from semilocal functionals, and a hybrid too can misplace such a shell.", "Only the nearest neighbours are listed, so longer bonds may be left out.", "The remaining notes are on the crystal's structure and ground state.", "The gap in r²SCAN is typically 20 to 30% too narrow, by our tests."], "caution": "Some of these results are doubtful; see the notes after them.", "values": {"host_band_gap_eV": 2.21, "stable_charges": [0, -1], "further_charges_may_be_stable": true, "transition_levels": [{"charges": "0/-1", "above_valence_band_eV": 0.3, "below_conduction_band_eV": 1.9}]}, "structure": {"cell": {"a": 4.487, "c": 8.572}, "sites": [["Al", "4e", 0, 0, 0.336], ["Mo", "2a", 0, 0, 0], ["O", "4f", 0.305, 0.305, 0], ["O", "8j", 0.3019, 0.3019, 0.3338]], "relaxed_in": "r²SCAN", "starting_structure": "a calculated one from the Alexandria database"}, "ground_state": {"method": "r²SCAN", "program": "our DFT code", "energy_above_hull_meV_per_atom": 60, "magnetic_order": "none"}, "notes_on_the_results": {"notes": ["VASP then ran HSE06 on two of the defect's structures and on the perfect cell, with the atoms held. Those are the states that were stable in r²SCAN or might become so, with any other spin that lay lowest in PBEsol but that neither of the two could hold, and the hybrid hasn't tested any other charge. The valence-band top is the perfect cell's highest level, moved by r²SCAN's step from its k-point to the true top, and the gap of 2.2 eV is HSE06's by our DFT code.", "As the Fermi level rises through the gap, the defect's charge goes from 0 to −1. (0/−1) lies 0.30 eV above the valence-band top and 1.90 eV below the conduction-band bottom. No positive state was found to be stable in the gap (but no starting structure put a second hole into the first one's distortion).", "Counting from the valence-band top, the study from r²SCAN's energies, in the same gap, has (0/−1) at 0.41 eV. That study's energy at a charge of 0 isn't plain r²SCAN's, whose self-interaction tends to spread a carrier. The trapped hole's energy is taken from its orbital, as calculated in the same structure without that carrier.", "At a charge of −1, it has 6 O at 1.99 Å, where Mo had 6 O at 1.90 to 1.94 Å. At a charge of 0, with one unpaired electron and 62% of the atoms' spin on one O, it has 6 O at 1.89 to 2.20 Å, where Mo had 6 O at 1.90 to 1.94 Å.", "At a charge of 0, HSE06 leaves a force of 0.7 eV/Å, net of any in the perfect cell, on an atom, so that state might gain up to some tenths of an eV by relaxing. With self-interaction taken out, the study in r²SCAN traps a hole 0.41 eV from the valence-band top, at a charge of 0. Methods can differ by half an eV or more on such a carrier, even on one structure."]}, "run_times": {"this_property": ["Our DFT code, r²SCAN single point (18 atoms, 75 k-points): 9 s on 4 vCPUs (AMD EPYC).", "Our DFT code, HSE06 single point (18 atoms, 108 k-points): 31 s on 16 vCPUs (AMD EPYC).", "Our DFT code, r²SCAN single point with band energies (18 atoms, 128 k-points, bands at 4 k-points): 13 s on 4 vCPUs (Intel Xeon Platinum 8375C).", "Our DFT code, r²SCAN DFPT Γ-point phonons, permittivity and Born charges with their ground state (18 atoms, 128 k-points, further k-points of its own for the field's response): 5 s on one H100 GPU.", "pydefect, finite-size charge corrections, 13 runs: 2 to 5 s each on 4 vCPUs, summing to 34 s.", "Its runs, timed or not, include those on the perfect crystal, and the semilocal search for the defect's structures."]}}